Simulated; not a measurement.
{"formula": "Ni2CuAgN", "space_group": "P4/mmm", "property": "plasma frequency and Fermi velocity", "method": {"name": "r²SCAN", "program": "The DFT code and BoltzTraP2 26.3.1", "known_error": "In our tests on 28 metals, its plasma frequencies missed the measured ones by 13% in the median and were mostly too high, most of all in the magnets Fe and FeSn, at 1.7 and 2.6 times the measured."}, "notes": ["BoltzTraP2 interpolated the bands from 810 irreducible k-points. The sums over the Fermi surface are at 300 K, without spin–orbit coupling. The plasma frequency is Drude's, unscreened. All electrons are taken to have one mean free path λ, which isn't calculated. Correlations that make electrons heavier are left out.", "These are the figures of the magnetic order that is given, and can change much with that order."], "caution": "The crystal's structure or ground state is in some doubt; see the notes after the results.", "values": {"plasma_frequency_eV": 3.32, "rms_fermi_velocity_1e5_m_per_s": 3.2, "resistivity_times_mean_free_path_1e-16_ohm_m2": 15.2, "lowest_plasma_frequency_eV": 2.32, "highest_plasma_frequency_eV": 3.72, "resistivity_times_mean_free_path_along_best_axis_1e-16_ohm_m2": 12.2, "resistivity_times_mean_free_path_along_worst_axis_1e-16_ohm_m2": 29.6, "spin_polarisation_of_current_percent": -8}, "structure": {"cell": {"a": 3.758, "c": 3.947}, "sites": [["Ni", "2e", 0, 0.5, 0.5], ["Cu", "1a", 0, 0, 0], ["Ag", "1c", 0.5, 0.5, 0], ["N", "1b", 0, 0, 0.5]], "relaxed_in": "r²SCAN", "starting_structure": "a calculated one from the Alexandria database"}, "ground_state": {"method": "r²SCAN", "program": "dft", "energy_above_hull_meV_per_atom": 43, "magnetic_order": "ferromagnetic", "kind_of_order_is_decided_in_this_method": false}, "notes_on_the_results": {"notes": ["The plasma frequency is 3.72 eV in the ab plane and 2.32 along c, with a root mean square of 3.32.", "The resistivity times λ is 12.2 × 10⁻¹⁶ Ω m² in the ab plane and 29.6 along c, with a harmonic mean of 15.2.", "The mean plasma frequency is 2.25 eV for the majority spin and 2.44 eV for the minority spin, which add in squares. In these sums the two spins have 0.17 and 0.29 states per eV and atom, with root-mean-square velocities of 3.52 and 2.98 × 10⁵ m/s. With one relaxation time, the current's spin polarisation is 8%, in favour of the minority spin.", "The remaining notes are on the crystal's structure and ground state.", "The magnetic order is undecided, since the lowest states are too close to rank with confidence. DFT often gives a metal weak moments that the real one lacks, so this one's may not be real."]}, "run_times": {"this_property": ["r²SCAN single point with band energies (5 atoms, 1,568 k-points, bands at 135 k-points, spin-polarised): 29 s on 4 vCPUs (AMD EPYC).", "r²SCAN single point with band energies, 4 runs (5 atoms, 1,568 k-points, spin-polarised): from 10 s (bands at 320 k-points) to 16 s (bands at 810 k-points) on 16 vCPUs (AMD EPYC), summing to 50 s.", "BoltzTraP2, band interpolation and Boltzmann transport, 3 runs (5 atoms, 8 bands): from 6 s (135 irreducible k-points) to 9 s (810 irreducible k-points) on 4 vCPUs (AMD EPYC), summing to 21 s.", "Together these used 17 vCPU-minutes."]}}